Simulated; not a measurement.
{"formula": "MoN", "space_group": "P6_3mc", "property": "the bulk modulus, at the volume where the RPA's energy is least", "method": {"name": "the RPA on the bulk modulus, starting from the crystal as relaxed in r²SCAN", "program": "VASP 6.6.1; our DFT code", "by_quantity": ["bulk modulus: RPA"], "in_general": "Exact exchange plus correlation in the random-phase approximation (RPA), on r²SCAN's orbitals (usually PBEsol's with Na), at five volumes, without vibrations. The ground state's method gives the curve's shape. Against measurements listed by Goldzak et al. (2022) and Levämäki et al. (2014), it missed on average by 2% for seven simple insulators, 4% for ten nonmagnetic transition metals and 7% for five soft metals. r²SCAN missed by 3, 8 and 6%. VASP gives the exchange and correlation energies, or our DFT code for a soft metal, and the other repeats them only in a separate check. Our own scripts choose the cells, combine and extrapolate the runs, and fit the curve.", "caveats": ["The error is judged from the energies' scatter and their changes with the settings, and from the error of the volume, on which a modulus depends steeply. It leaves out the RPA's own error."]}, "notes": ["VASP calculated the energy by the RPA, with exact exchange, on r²SCAN's orbitals, at 8.22, 9.09, 10.04, 11.10 and 12.27 Å³ per atom. The cell's shape changes as it does under a slight pressure in r²SCAN. At each volume, r²SCAN relaxed the atoms.", "The error is judged from the energies' scatter and their changes with the settings, and from the error of the volume, on which a modulus depends steeply. It leaves out the RPA's own error. The calculations went as far as 27 k-points, with reduced cutoffs on the finest mesh."], "values": {"bulk_modulus_by_the_RPA_in_GPa": 352}, "structure": {"cell": {"a": 5.737, "c": 5.638}, "sites": [["Mo", "2a", 0, 0, 0], ["Mo", "6c", 0.4858, 0.5142, 0.0066], ["N", "2b", "1/3", "2/3", 0.7313], ["N", "6c", 0.1665, 0.8335, 0.263]], "relaxed_in": "r²SCAN", "starting_structure": "a measured one from the Crystallography Open Database"}, "notes_on_the_results": {"notes": ["Bulk modulus by the RPA: 352 ± 23 GPa, at zero pressure and without vibrations. That is at 10.01 Å³ per atom, where its energy is least.", "From the same cells r²SCAN gives 344 GPa, at its own 10.04 Å³ per atom. The two methods' own moduli differ by no more than the error, so this doesn't settle which is the larger.", "At those volumes the RPA's energy lies 505, 114, 0, 101 and 353 meV per atom above the lowest of them, and r²SCAN's figures are 513, 118, 0, 97 and 338.", "r²SCAN's curve is scaled and tilted to fit the RPA's energies, which scatter about it by 3.0 meV per atom. The symmetry is kept, so nothing here tests whether the crystal is stable."], "on_the_method": {"uncertainty_of_the_calculation": {"bulk modulus": "23 GPa"}}}, "run_times": {"this_calculation": ["Our DFT code, r²SCAN relaxation in a fixed cell, 7 runs (16 atoms, 9×9×9 k-mesh): from 12 s (1 step) to 1.7 min (5 steps) on 16 vCPUs, summing to 4.4 min."]}}